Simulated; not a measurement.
{"formula": "BaO2", "space_group": "P2_1/c", "property": "electric field gradients and quadrupole couplings", "method": {"name": "r²SCAN", "program": "dft", "known_error": "In our tests on 74 crystals, 83 quadrupole couplings of various elements lay typically 10% from the measured ones, and within 25% four times in five, though small ones can be far off."}, "notes": ["The gradients are for atoms at rest. Vzz is the tensor's principal value of largest size. A coupling is the size of eQVzz/h, for the isotope's tabulated quadrupole moment Q (Stone, IAEA, INDC(NDS)-0833, 2021). A site's number counts its element's sites in the structure's order.", "The remaining notes are on the crystal's structure and ground state.", "A real form can lie above another if it is made at high pressure or temperature. DFT can also misrank two forms, as r²SCAN puts rutile above anatase, and hcp Co above bcc.", "The gap in r²SCAN is typically 20 to 30% too narrow, by our tests."], "caution": "Some of these results are doubtful; see the notes after them.", "structure": {"cell": {"a": 7.856, "b": 7.667, "c": 8.133, "beta": 120.23}, "sites": [["Ba", "4e", 0.0042, 0.1425, 0.1869], ["Ba", "4e", 0.4595, 0.5062, 0.2303], ["O", "4e", 0.2255, 0.692, 0.6939], ["O", "4e", 0.2379, 0.2086, 0.0363], ["O", "4e", 0.2779, 0.1114, 0.9017], ["O", "4e", 0.2784, 0.611, 0.8789]], "relaxed_in": "r²SCAN", "starting_structure": "a calculated one from the Materials Project"}, "values": {"sites": {"Ba1": {"Vzz_1e21_V_per_m2": -8.62, "asymmetry": 0.96, "isotope": "137Ba", "quadrupole_coupling_size_MHz": 49.2, "highest_NQR_line_MHz": 28.1}, "Ba2": {"Vzz_1e21_V_per_m2": -4.82, "asymmetry": 0.8, "isotope": "137Ba", "quadrupole_coupling_size_MHz": 27.5, "highest_NQR_line_MHz": 15.1}, "O1": {"Vzz_1e21_V_per_m2": 29.4, "asymmetry": 0.04, "Vzz_axis": "towards a neighbouring O", "isotope": "17O", "quadrupole_coupling_size_MHz": 18.2, "highest_NQR_line_MHz": 5.46}, "O2": {"Vzz_1e21_V_per_m2": 29.7, "asymmetry": 0.07, "Vzz_axis": "towards a neighbouring O", "isotope": "17O", "quadrupole_coupling_size_MHz": 18.4, "highest_NQR_line_MHz": 5.52}, "O3": {"Vzz_1e21_V_per_m2": 28.9, "asymmetry": 0.09, "Vzz_axis": "towards a neighbouring O", "isotope": "17O", "quadrupole_coupling_size_MHz": 17.9, "highest_NQR_line_MHz": 5.36}, "O4": {"Vzz_1e21_V_per_m2": 28.9, "asymmetry": 0.08, "Vzz_axis": "towards a neighbouring O", "isotope": "17O", "quadrupole_coupling_size_MHz": 17.9, "highest_NQR_line_MHz": 5.36}}}, "ground_state": {"method": "r²SCAN", "program": "dft", "energy_above_hull_meV_per_atom": 73, "magnetic_order": "none"}, "notes_on_the_results": {"notes": ["By Löwdin's projections, O1's p orbital along the axis of Vzz holds 1.04 electrons, and the two across it 1.80 each on average; O2's p orbital along the axis of Vzz holds 1.04 electrons, and the two across it 1.80 each on average; O3's p orbital along the axis of Vzz holds 1.05 electrons, and the two across it 1.80 each on average. These counts move charge from anions to cations, so they compare only between sites with like neighbours, and to about 0.03 electron. In our tests such counts followed large changes of a gradient, but not always those of about 10%.", "Where the asymmetry is near 1, Vzz's sign and axis say little.", "The remaining notes are on the crystal's structure and ground state.", "The crystal lies 73 meV per atom above another structure of this formula, a measured one (COD 9013413) in space group I4/mmm."]}, "run_times": {"this_property": ["r²SCAN single point with electric field gradients (24 atoms, 90 k-points): 12 s on 16 vCPUs (AMD EPYC).", "r²SCAN single point (24 atoms, 90 k-points): 19 s on 16 vCPUs (AMD EPYC).", "Together these used 8.3 vCPU-minutes."]}}